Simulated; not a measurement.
{"formula": "Ni2IrGa", "space_group": "P4/mmm", "property": "relaxed structure and formation energy", "method": {"name": "r²SCAN", "program": "dft", "known_error": "On magnetic metals in our tests, it missed measured formation enthalpies by 0.08 eV per atom and volumes by 2% on average. Its competing phases and elements may have used any of our builds. Put on one zero, their energies agreed within 0.13 meV per atom in nine of ten, but about one magnetic run in fifty ended in another state."}, "notes": ["A learned potential took the relaxation's first steps, and DFT finished it. No distortion of lower symmetry was looked for, except any that an order of spins or orbitals brings, so the crystal may be unstable against one.", "The values with spin–orbit coupling rest on a further run, with no atom moved and the spins started along c. All the others leave it out.", "The hull is built from a list of measured and predicted phases of these elements, in the same method. Most of those were relaxed by a learned potential and then loosely by DFT, which in a few left the potential's cell as it was.", "In our tests the cohesive energies of 22 transition metals missed by 0.4 eV per atom on average, and a compound carries its elements' errors in proportion.", "The states at the Fermi level are averaged over about 0.1 eV.", "The formation energy is relative to ferromagnetic fcc Ni, fcc Ir and α-Ga.", "Our list of phases has no other structure of this formula, so none was compared.", "r²SCAN can give a metal moments that are too large, or that the real one lacks, and can choose the wrong order."], "caution": "Some of these results are doubtful; see the notes after them.", "values": {"formation_energy_eV_per_atom": -0.238, "energy_above_hull_meV_per_atom": 23, "cohesive_energy_eV_per_atom": 5.06, "band_gap_eV": 0.0, "states_at_fermi_level_per_eV_per_atom": 0.69, "unenhanced_sommerfeld_coefficient_mJ_per_K2_per_mol_of_atoms": 1.63, "density_g_per_cm3": 12.86, "volume_Å3_per_atom": 12.25, "magnetic_order": "ferromagnetic", "kind_of_order_is_decided_in_this_method": false, "net_moment_μB_per_formula_unit": 1.05, "formation_energy_with_spin_orbit_eV_per_atom": -0.237, "band_gap_with_spin_orbit_eV": 0.0, "states_at_fermi_level_with_spin_orbit_per_eV_per_atom": 0.69, "dimensions_of_bonding": 3, "is_polar": false, "nearest_neighbours_Å": {"Ir–Ga": 2.55, "Ni–Ni": 2.55}, "neighbours": {"Ni": "4 Ni at 2.55 Å, 4 Ir at 2.61 Å and 4 Ga at 2.61 Å [cuboctahedron]", "Ir": "4 Ga at 2.55 Å and 8 Ni at 2.61 Å [cuboctahedron]", "Ga": "4 Ir at 2.55 Å and 8 Ni at 2.61 Å [cuboctahedron]"}, "shortest_distances_of_other_pairs_Å": {"Ir–Ir": 3.61, "Ga–Ga": 3.61}, "lowest_mixture_of_other_formulas": [{"formula": "Ni3Ga", "space_group": "Pm-3m", "share_of_atoms": 0.643, "formation_energy_eV_per_atom": -0.278, "structure_is_from": "the Materials Project"}, {"formula": "NiIr6Ga5", "space_group": "Immm", "share_of_atoms": 0.214, "formation_energy_eV_per_atom": -0.382, "structure_is_from": "Alexandria"}, {"formula": "Ir", "share_of_atoms": 0.143}], "energy_above_that_mixture_meV_per_atom": 23}, "structure": {"cell": {"a": 3.611, "c": 3.759}, "sites": [["Ni", "2e", 0, 0.5, 0.5], ["Ir", "1a", 0, 0, 0], ["Ga", "1c", 0.5, 0.5, 0]], "relaxed_in": "r²SCAN", "before_relaxation": {"source": "a calculated one from the Alexandria database", "space_group": "P4/mmm", "cell": {"a": 3.658, "c": 3.768}, "sites": [["Ni", "2e", 0, 0.5, 0.5], ["Ir", "1a", 0, 0, 0], ["Ga", "1c", 0.5, 0.5, 0]]}}, "notes_on_the_results": {"notes": ["The relaxed crystal is itself among the listed phases, one from Alexandria.", "The magnetic order is undecided, since the lowest states are too close to rank with confidence."]}, "run_times": {"relaxation_and_ground_state": ["The learned potential PET-OMat, first guess at the structure, which DFT may not use (4 atoms): 12 s on 4 vCPUs (AMD EPYC).", "r²SCAN single point, 10 runs: from 6 s (4 atoms, 600 k-points, light settings) to 26 s (16 atoms, 196 k-points, spin-polarised, light settings) on 4 vCPUs (AMD EPYC), summing to 2.1 min.", "r²SCAN single point, 2 runs (spin-polarised): 20 s (8 atoms, 2,028 k-points) and 53 s (16 atoms, 1,014 k-points) on 16 vCPUs (AMD EPYC).", "r²SCAN relaxation (4 atoms, 700 k-points, spin-polarised, 5 steps): 10 s on 4 vCPUs (AMD EPYC).", "r²SCAN relaxation (4 atoms, 4,056 k-points, spin-polarised, 5 steps): 19 s on 16 vCPUs (AMD EPYC).", "r²SCAN single point, 5 runs (spin-polarised, light settings): from 22 s (8 atoms, 300 k-points) to 1.9 min (16 atoms, 192 k-points) on 4 vCPUs (AMD EPYC), summing to 5.0 min.", "r²SCAN single point with band energies (4 atoms, 4,056 k-points, bands at 370 k-points, spin-polarised): 11 s on 16 vCPUs (AMD EPYC).", "r²SCAN single point with density of states (4 atoms, 2,662 k-points, spin-polarised): 23 s on 4 vCPUs (AMD EPYC).", "r²SCAN+SOC single point with density of states (4 atoms, 2,662 k-points): 26 s on 16 vCPUs (AMD EPYC).", "Together these used 66 vCPU-minutes."]}}